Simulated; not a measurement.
{"formula": "CaIn2I8", "space_group": "C2/m", "property": "relaxed structure and formation energy", "method": {"name": "r²SCAN+rVV10", "program": "our DFT code", "known_error": "On crystals of molecules or chains in our tests, it missed measured formation enthalpies by 0.07 eV per atom and volumes by 3% on average. Its competing phases and elements may have used any of our builds. Put on one zero, their energies agreed within 0.13 meV per atom in nine of ten, but about one magnetic run in fifty ended in another state."}, "notes": ["A learned potential took the relaxation's first steps, and DFT finished it. No distortion of lower symmetry was looked for, except any that an order of spins or orbitals brings, so the crystal may be unstable against one.", "The values with spin–orbit coupling rest on a further run, with no atom moved. All the others leave it out. In our tests on six compounds, our DFT code and VASP differed by 0.01 eV per atom on average in the coupling's effect on the formation energy.", "The hull is built from a list of measured and predicted phases of these elements, in the same method. Most of those were relaxed by a learned potential and then loosely by DFT, which in a few left the potential's cell as it was.", "A label such as I1 counts that element's sites, in the structure's order.", "The formation energy is relative to fcc Ca, fcc In and solid I₂.", "The gap of a halide in r²SCAN+rVV10 is typically 25 to 35% too narrow, by our tests.", "With spin–orbit coupling a gap in r²SCAN+rVV10 is usually too narrow, so it needn't be nearer the real one than the gap without."], "caution": "Some of these results are doubtful; see the notes after them.", "structure": {"cell": {"a": 15.265, "b": 8.698, "c": 7.171, "beta": 92.75}, "sites": [["Ca", "2a", 0, 0, 0], ["In", "4i", 0.1771, 0, 0.6141], ["I", "4i", 0.1811, 0, 0.2316], ["I", "4i", 0.344, 0, 0.7512], ["I", "8j", 0.082, 0.2461, 0.7439]], "relaxed_in": "r²SCAN+rVV10", "before_relaxation": {"source": "a calculated one from the Open Quantum Materials Database", "space_group": "C2/m", "cell": {"a": 13.865, "b": 11.457, "c": 7.339, "beta": 97.05}, "sites": [["Ca", "2a", 0, 0, 0], ["In", "4i", 0.2037, 0, 0.6528], ["I", "4i", 0.1988, 0, 0.2725], ["I", "4i", 0.3938, 0, 0.7921], ["I", "8j", 0.0995, 0.1886, 0.7708]]}}, "values": {"formation_energy_eV_per_atom": -0.921, "energy_above_hull_meV_per_atom": 29, "cohesive_energy_eV_per_atom": 2.66, "band_gap_eV": 2.07, "gap_is_direct": false, "least_direct_gap_eV": 2.08, "density_g_per_cm3": 4.49, "volume_Å3_per_atom": 43.23, "magnetic_order": "none", "formation_energy_with_spin_orbit_eV_per_atom": -0.909, "band_gap_with_spin_orbit_eV": 1.82, "least_direct_gap_with_spin_orbit_eV": 1.82, "dimensions_of_bonding": 1, "is_polar": false, "nearest_neighbours_Å": {"In–I": 2.69, "Ca–I": 3.12}, "neighbours": {"Ca": "6 I (4 at 3.12 and 2 at 3.16 Å) [CaI₆ octahedron, angles 87 to 93°]", "In": "4 I (1 at 2.69, 1 at 2.75 and 2 at 2.77 Å) [InI₄ tetrahedron, angles 101 to 112°]", "I1": "1 In at 2.75 Å and 1 Ca at 3.16 Å", "I2": "1 In at 2.69 Å", "I3": "1 In at 2.77 Å and 1 Ca at 3.12 Å"}, "shortest_distances_of_other_pairs_Å": {"Ca–In": 3.96}, "lowest_mixture_of_other_formulas": [{"formula": "InI3", "space_group": "C2/m", "share_of_atoms": 0.727, "formation_energy_eV_per_atom": -0.614, "structure_is_by_analogy": true}, {"formula": "CaI2", "space_group": "P-3m1", "share_of_atoms": 0.273, "formation_energy_eV_per_atom": -1.849, "structure_is_from": "the Materials Project"}], "energy_above_that_mixture_meV_per_atom": 29}, "notes_on_the_results": {"notes": ["The crystal's relaxation moved far from the starting structure.", "Through its 6 I, Ca shares edges with 2 In, and corners with 2 In. Through its 4 I, In shares an edge with 1 Ca, and a corner with 1 Ca.", "The strongest bonds, judged by their lengths, form chains, and the shortest contact between those is I–I at 4.23 Å.", "No moments survive from a start with parallel spins.", "The band gap is indirect, from a point near k = (0.35, 0, 0.06) to Γ. At their nearest, the two edges' k-points lie 0.15 Å⁻¹ apart. The least direct gap lies at Γ. Here k is in the reciprocal axes of the conventional cell."]}, "run_times": {"relaxation_and_ground_state": ["The learned potential PET-MAD, first guess at the structure, which DFT may not use (11 atoms): 15 s on 4 vCPUs (AMD EPYC).", "Our DFT code, r²SCAN+rVV10 single point, 2 runs (11 atoms): 17 s (18 k-points) and 25 s (24 k-points, spin-polarised) on 4 vCPUs (Intel Xeon).", "Our DFT code, r²SCAN+rVV10 relaxation, 3 runs (11 atoms): from 6 s (24 k-points, 2 steps) to 17 s (90 k-points, 2 steps) on 16 vCPUs (Intel Xeon), summing to 36 s.", "Our DFT code, r²SCAN+rVV10 single point with band energies (11 atoms, 24 k-points, bands at 65 k-points): 17 s on 16 vCPUs (Intel Xeon).", "Our DFT code, r²SCAN+rVV10 single point with band energies, 2 runs (11 atoms, 24 k-points, bands at 15 k-points): 23 to 38 s each on 4 vCPUs (Intel Xeon).", "Our DFT code, r²SCAN+rVV10+SOC single point with band energies, 2 runs (11 atoms, 18 k-points): 9 s (with a search for the band edges over many further k-points) and 11 s (bands at 11 k-points) on 16 vCPUs (AMD EPYC).", "Together these used 27 vCPU-minutes."]}}